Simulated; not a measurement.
{"formula": "VSb", "space_group": "Pnma", "property": "magnetic ground state among collinear orders", "method": {"name": "r²SCAN", "program": "dft", "known_error": "On insulators without a U in our tests, it told rightly whether a magnet has a net moment or is an antiferromagnet in 124 of 135, missed measured ordered moments by 0.4 μB on average, and gave an order to 9 of 22 that really have none. Its competing phases and elements may have used any of our builds. Put on one zero, their energies agreed within 0.13 meV per atom in nine of ten, but about one magnetic run in fifty ended in another state."}, "notes": ["The moments are spins alone, and a site's is that within a sphere whose radius is about 0.4 of its atom's shortest bond.", "The values with spin–orbit coupling rest on a further run, with no atom moved and the spins started along c. All the others leave it out."], "caution": "Some of these results are doubtful; see the notes after them.", "structure": {"cell": {"a": 6.14, "b": 3.879, "c": 6.935}, "sites": [["V", "4c", 0.0034, 0.25, 0.204], ["Sb", "4c", 0.2042, 0.25, 0.5776]], "relaxed_in": "r²SCAN", "starting_structure": "a calculated one from the Open Quantum Materials Database"}, "values": {"magnetic_order": "antiferromagnetic", "kind_of_order_is_decided_in_this_method": true, "net_moment_μB_per_formula_unit": 0.0, "site_moments_μB": {"V": [2.07, -2.07], "Sb": [0.05, -0.05]}, "with_spin_orbit": {"sizes_of_spin_moments_μB": {"V": 2.07}}, "without_it_on_the_same_k_points": {"sizes_of_spin_moments_μB": {"V": 2.07}}, "list_of_orders": [{"order": "spins opposed in all of the V–V pairs at 3.14 Å, half at 3.43 Å and none at 6.93 Å", "energy_meV_per_magnetic_atom": -141}, {"order": "the ground state's order (spins opposed in all of the V–V pairs at 3.14 Å, half at 3.43 Å and all at 6.93 Å)", "energy_meV_per_magnetic_atom": -140}, {"order": "spins opposed in none of the V–V pairs at 3.14 Å, all at 3.43 Å and none at 6.93 Å", "energy_meV_per_magnetic_atom": -56}, {"order": "spins opposed in none of the V–V pairs at 3.14 Å, half at 3.43 Å and all at 6.93 Å", "energy_meV_per_magnetic_atom": -53}, {"order": "parallel spins", "energy_meV_per_magnetic_atom": 0}]}, "ground_state": {"method": "r²SCAN", "program": "dft", "energy_above_hull_meV_per_atom": 10}, "notes_on_the_results": {"notes": ["By their coarse meshes of k-points, the list's energies can be several meV off.", "The crystal lies 10 meV per atom above another structure of this formula, one from the Materials Project in space group Cmcm.", "Spins are opposed in all of the V–V pairs at 3.14 Å and in half at 3.43 Å.", "This is the lowest state found from 28 collinear starts. The list's distances and energies, per V, are from rougher runs with fewer k-points, on one structure close to the final one. With the two compared states relaxed and with the full k-points, this state lies 111 meV per V below parallel spins. The order that is lowest in the list has no final run to set against this one, so the pattern of the opposed spins is in doubt. The list leaves out further states, from −50 up. In the list, the states at −141, −56, −53 and 0 are metals.", "Parallel spins gain 216 meV per V over the state without moments, to which they first led, when they are relaxed from the opposed order's symmetrised structure and larger moments. That shifts atoms by up to 0.38 Å, and the gain includes any tilts or other moves that come with it. The comparison of the orders is with that state.", "In its magnetic order, a distortion strains the crystal by up to 0.6% and shifts atoms by up to 0.04 Å, which is averaged out in the structure that is given.", "Without a U, the gap in r²SCAN of a compound with moments on an open d shell can be several times too narrow."]}}